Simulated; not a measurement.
{"material": "amorphous SiO₂/largely crystalline HfO₂ with an oxide layer of 50% Nb and 50% Zr", "family": "dipole layers between amorphous silica and largely crystalline hafnia", "design": {"dopant": "Nb", "codopant": "Zr", "share": 50}, "added_cations_1e14_per_cm2": {"Nb": 3.63, "Zr": 3.63}, "method": "Learned potentials made this structure. NEP89 quenched the two films, and PET-MAD relaxed them, and then, with every mass set to 25 u, melted the middle of the stack at 5000 K, held it at 3200 K for 4.5 ps, cooled it to 1400 K in 9 ps and then to 100 K, and relaxed it. r²SCAN at 500 eV (PAW, Γ point, dipole correction) then relaxed it for up to 12 steps, towards 0.12 eV/Å. Atoms tagged 0 stayed where the potentials put them, and those tagged 2 moved as one body. The undoped stacks' and crystalline oxides' values were calculated beforehand in the DFT code, with the same PAW files. A threshold shift is the vacuum step of a blank, which is the same stack with a layer of HfO₂, less this stack's.", "check_against_measurements": "This method missed its check: for six elements, differences between mean shifts were 0.32 V off, where 0.25 was allowed and predicting no change gives 0.44. That supports a large change's direction, and not its size. The other quantities are unchecked. No measured shift was compared for Nb. No measured shift was compared for Zr.", "limits": "There is no silicon channel, gate metal or fixed charge, and the layer was put at the interface by hand. The potentials have no explicit long-range electrostatics. PET-MAD's energies favour large dipoles more than r²SCAN's do, so it probably exaggerates differences between layers. The slab's free faces can set its gap. The melt's height is fixed by an assumed volume for each oxide, which the added thickness mostly repeats.", "note": "This is one small glass. Its step scatters from glass to glass by 0.6 to 1.2 V, depending on the layer, so only the mean of many is a prediction. A state's shares are as the DFT code divides it among the atoms, and another division would give other shares.", "zero_of_the_shifts": "The blank only adds HfO₂ to HfO₂, which should shift nothing, yet its vacuum step lies 0.26 ± 0.05 V from that of the stack with no layer, for an unknown cause. So the zero of these shifts is unsure by about that much, and those from the blank were mostly more negative than the measured ones. This layer's mean shift is negative from the blank and positive from the stack with no layer, so the calculation doesn't show which way it moves a threshold.", "threshold_shift_of_all_cells_V": {"mean": -0.132, "standard_error": 0.067, "cells": 126, "mean_from_the_stack_with_no_layer": 0.133}, "r2SCAN": {"vacuum_step_hafnia_less_silica_eV": -1.556, "slab_gap_eV": 3.283, "highest_filled_state_shares": {"Si": 0.0, "O": 0.94, "Hf": 0.04, "Zr": 0.01, "Nb": 0.0}, "lowest_empty_state_shares": {"Si": 0.0, "O": 0.32, "Hf": 0.02, "Zr": 0.05, "Nb": 0.6}, "threshold_shift_V": 0.704, "largest_force_left_eV_per_angstrom": 0.099, "dopants": {"Nb": {"effective_coordination_number": 4.78, "oxygen_bond_angstrom": 1.927, "share_of_its_oxygens_on_Si": 0.22, "share_of_its_oxygens_on_Hf": 0.33}, "Zr": {"effective_coordination_number": 5.21, "oxygen_bond_angstrom": 2.069, "share_of_its_oxygens_on_Si": 0.11, "share_of_its_oxygens_on_Hf": 0.63}}, "Si_O_Si_bridges": 45, "oxygens_on_one_Si": 6, "O_O_bonds": 0}, "structure_from_the_learned_potentials": {"cell_angstrom": [10.5, 10.5, 30.0], "elements": "Si O Si O O O O O O Si O O O O Si Si O Si O Si O O O O Si O Si Si O O Si O O Si Si Si O O O Si O Si O O O Si Si Si Si O O O O O O O O O O O Si Si O O Si O O Si O O O O O O O Hf Hf O O Hf O O O Hf O O Hf O Hf O O Hf O Hf O O Hf Hf O O Hf O O Hf O O O O Hf Hf Hf O O O O O Hf O Hf O O O O O O O O Hf Hf O O O Hf Hf Hf O O O O O O Hf Hf O O O Zr O O Nb O O O O Nb O O Nb O Nb O O O O O Zr Zr O O Zr", "tags": "00010100001101010001111001111001111101100101001000011001000111011110001111212111112121212121211111221211212122221112212222211211122122121222122211111111111111111111111111", "positions_angstrom": [[9.522, 5.212, 6.662], [1.116, 10.161, 7.873], [8.882, 2.516, 6.655], [2.347, 9.592, 11.815], [2.77, 6.05, 5.83], [8.259, 2.874, 12.737], [8.828, 3.955, 5.878], [6.67, 3.954, 9.228], [2.35, 8.626, 5.948], [1.227, 9.735, 6.283], [10.429, 8.54, 15.64], [7.088, 7.054, 12.403], [7.623, 1.512, 6.388], [3.938, 8.056, 10.404], [9.323, 7.994, 6.602], [3.408, 4.388, 9.384], [2.025, 3.406, 5.567], [4.542, 7.228, 9.113], [2.175, 1.933, 7.618], [3.113, 0.421, 11.293], [6.573, 0.773, 13.128], [0.23, 1.413, 9.33], [2.587, 1.823, 11.897], [5.944, 7.46, 8.294], [6.15, 8.318, 6.914], [4.698, 0.241, 11.427], [8.093, 8.203, 11.801], [10.177, 8.117, 9.703], [2.86, 0.501, 9.703], [8.635, 5.38, 8.03], [1.447, 2.0, 6.161], [8.7, 1.46, 10.685], [6.221, 2.361, 11.15], [5.987, 7.453, 13.54], [9.222, 2.834, 11.424], [1.826, 3.254, 11.689], [1.71, 0.561, 5.44], [4.259, 3.056, 9.647], [6.859, 7.971, 14.88], [3.375, 7.465, 6.398], [9.518, 6.581, 5.82], [6.715, 2.341, 12.673], [7.717, 8.217, 6.494], [4.354, 5.686, 9.666], [3.365, 7.484, 8.023], [2.111, 4.739, 6.543], [2.473, 8.069, 11.215], [8.258, 4.146, 9.005], [6.875, 0.624, 7.554], [3.033, 4.495, 7.839], [9.944, 7.774, 8.108], [5.825, 3.368, 13.538], [0.253, 2.922, 11.912], [5.924, 9.937, 7.006], [8.842, 2.826, 8.253], [9.917, 9.67, 10.041], [4.935, 7.755, 5.943], [0.576, 4.932, 7.042], [10.242, 9.147, 5.914], [1.191, 7.758, 10.211], [9.304, 0.541, 9.492], [5.798, 2.676, 9.652], [5.98, 1.523, 8.547], [9.011, 7.467, 10.666], [5.922, 10.068, 12.214], [8.971, 4.122, 10.453], [8.874, 8.867, 13.061], [1.67, 0.915, 8.77], [10.326, 1.927, 6.283], [8.086, 10.448, 8.4], [2.08, 4.048, 10.275], [2.414, 7.038, 12.466], [8.799, 2.999, 16.201], [9.182, 5.929, 16.781], [1.522, 4.532, 24.556], [5.008, 4.958, 19.206], [8.527, 5.977, 23.026], [6.883, 5.467, 15.576], [8.469, 6.248, 20.937], [8.489, 4.985, 19.36], [1.521, 8.806, 20.688], [1.543, 0.975, 20.913], [6.77, 2.141, 22.55], [10.246, 2.396, 20.398], [1.515, 2.088, 24.493], [5.298, 8.874, 13.121], [3.27, 3.384, 24.132], [3.474, 4.6, 15.079], [6.772, 3.391, 24.136], [6.769, 3.935, 18.864], [5.025, 9.782, 24.552], [3.361, 2.334, 20.352], [10.268, 7.384, 22.535], [3.189, 7.6, 20.465], [8.535, 0.935, 20.893], [1.497, 6.22, 20.867], [10.316, 7.598, 20.515], [4.848, 10.084, 18.652], [6.775, 10.111, 22.739], [8.528, 9.789, 24.55], [6.784, 2.371, 20.382], [3.275, 4.855, 22.74], [5.57, 0.636, 17.241], [6.707, 7.808, 20.454], [10.271, 10.11, 22.728], [2.998, 7.258, 15.358], [3.27, 2.134, 22.544], [8.07, 0.398, 15.669], [5.025, 0.726, 23.03], [10.275, 8.638, 24.118], [1.522, 0.722, 23.017], [10.263, 2.138, 22.538], [6.77, 9.414, 19.119], [8.612, 8.746, 20.637], [3.249, 6.262, 18.942], [8.523, 2.096, 24.502], [5.025, 5.973, 23.029], [2.974, 8.845, 18.488], [3.276, 8.636, 24.122], [6.785, 7.389, 22.544], [3.278, 7.382, 22.54], [3.277, 10.107, 22.732], [5.019, 4.534, 24.56], [6.878, 6.515, 18.848], [8.286, 8.368, 17.063], [1.524, 7.341, 24.488], [3.389, 3.776, 18.862], [1.523, 10.271, 19.279], [1.521, 4.811, 18.935], [8.534, 7.345, 24.5], [6.774, 4.862, 22.746], [7.624, 1.484, 18.66], [8.522, 0.73, 23.024], [1.524, 5.968, 23.022], [7.155, 1.821, 16.721], [5.018, 2.091, 24.506], [4.985, 6.247, 13.842], [5.03, 7.342, 24.498], [8.524, 4.539, 24.557], [10.273, 4.856, 22.736], [4.839, 8.72, 20.433], [6.78, 8.639, 24.128], [10.27, 3.385, 24.128], [1.526, 9.782, 24.543], [5.707, 3.116, 16.221], [8.483, 3.519, 20.783], [8.615, 10.223, 19.204], [5.059, 6.232, 20.84], [5.065, 3.513, 20.692], [5.368, 4.469, 15.027], [1.281, 4.142, 17.082], [4.841, 5.837, 17.096], [5.148, 0.992, 20.574], [5.069, 8.371, 17.203], [10.208, 7.543, 17.184], [2.363, 4.288, 12.782], [1.453, 6.901, 17.344], [3.467, 7.266, 17.11], [0.722, 5.472, 14.569], [2.437, 5.785, 13.965], [10.077, 3.826, 18.907], [3.152, 0.892, 18.887], [10.374, 8.916, 18.677], [7.066, 9.392, 11.252], [10.388, 0.949, 18.931], [6.691, 7.033, 16.789], [8.565, 9.172, 15.024], [1.524, 3.435, 20.459], [10.139, 6.32, 19.017], [10.179, 4.336, 16.034]]}, "structure_after_r2SCAN": {"cell_angstrom": [10.5, 10.5, 30.0], "elements": "Si O Si O O O O O O Si O O O O Si Si O Si O Si O O O O Si O Si Si O O Si O O Si Si Si O O O Si O Si O O O Si Si Si Si O O O O O O O O O O O Si Si O O Si O O Si O O O O O O O Hf Hf O O Hf O O O Hf O O Hf O Hf O O Hf O Hf O O Hf Hf O O Hf O O Hf O O O O Hf Hf Hf O O O O O Hf O Hf O O O O O O O O Hf Hf O O O Hf Hf Hf O O O O O O Hf Hf O O O Zr O O Nb O O O O Nb O O Nb O Nb O O O O O Zr Zr O O Zr", "tags": "00010100001101010001111001111001111101100101001000011001000111011110001111212111112121212121211111221211212122221112212222211211122122121222122211111111111111111111111111", "positions_angstrom": [[9.522, 5.212, 6.662], [1.116, 10.161, 7.873], [8.882, 2.516, 6.655], [2.305, 9.554, 11.795], [2.77, 6.05, 5.83], [8.267, 2.805, 12.749], [8.828, 3.955, 5.878], [6.67, 3.954, 9.228], [2.35, 8.626, 5.948], [1.227, 9.735, 6.283], [10.449, 8.502, 15.623], [7.143, 6.924, 12.404], [7.623, 1.512, 6.388], [3.952, 8.076, 10.39], [9.323, 7.994, 6.602], [3.403, 4.383, 9.384], [2.025, 3.406, 5.567], [4.542, 7.228, 9.113], [2.175, 1.933, 7.618], [3.103, 0.369, 11.288], [6.639, 0.638, 13.083], [0.233, 1.404, 9.335], [2.555, 1.767, 11.882], [5.944, 7.46, 8.294], [6.15, 8.318, 6.914], [4.673, 0.138, 11.509], [8.093, 8.114, 11.805], [10.192, 8.095, 9.704], [2.873, 0.487, 9.693], [8.635, 5.38, 8.03], [1.447, 2.0, 6.161], [8.736, 1.433, 10.703], [6.247, 2.274, 11.124], [6.057, 7.282, 13.569], [9.239, 2.818, 11.432], [1.852, 3.227, 11.678], [1.71, 0.561, 5.44], [4.269, 3.066, 9.672], [6.949, 7.738, 14.93], [3.375, 7.465, 6.398], [9.518, 6.581, 5.82], [6.739, 2.208, 12.645], [7.717, 8.217, 6.494], [4.331, 5.693, 9.676], [3.365, 7.484, 8.023], [2.111, 4.739, 6.543], [2.489, 8.041, 11.194], [8.258, 4.146, 9.005], [6.875, 0.624, 7.554], [3.033, 4.495, 7.839], [9.944, 7.774, 8.108], [5.791, 3.161, 13.527], [0.264, 2.955, 11.955], [5.924, 9.937, 7.006], [8.842, 2.826, 8.253], [9.923, 9.647, 10.042], [4.935, 7.755, 5.943], [0.576, 4.932, 7.042], [10.242, 9.147, 5.914], [1.207, 7.718, 10.199], [9.311, 0.518, 9.494], [5.805, 2.671, 9.652], [5.98, 1.523, 8.547], [9.05, 7.427, 10.677], [5.927, 9.93, 12.225], [8.966, 4.1, 10.461], [8.818, 8.812, 13.087], [1.67, 0.915, 8.77], [10.326, 1.927, 6.283], [8.086, 10.448, 8.4], [2.064, 4.017, 10.256], [2.512, 6.999, 12.434], [8.806, 3.006, 16.519], [9.244, 5.861, 16.421], [1.648, 3.775, 24.512], [5.08, 4.284, 19.046], [8.653, 5.22, 22.982], [6.995, 5.161, 15.448], [8.652, 5.521, 20.88], [8.614, 4.285, 19.286], [1.648, 8.055, 20.672], [1.644, 0.254, 20.927], [6.896, 1.384, 22.506], [10.312, 1.663, 20.398], [1.641, 1.331, 24.449], [5.383, 8.73, 13.179], [3.397, 2.627, 24.088], [3.52, 4.477, 15.13], [6.898, 2.634, 24.092], [6.882, 3.262, 18.693], [5.151, 9.026, 24.508], [3.456, 1.703, 20.355], [10.395, 6.627, 22.491], [3.336, 6.909, 20.418], [8.659, 0.216, 20.881], [1.609, 5.461, 20.78], [10.418, 6.873, 20.431], [4.995, 9.56, 18.8], [6.901, 9.354, 22.695], [8.654, 9.032, 24.506], [6.919, 1.621, 20.334], [3.401, 4.098, 22.696], [5.736, 0.481, 17.725], [6.866, 7.152, 20.434], [10.398, 9.353, 22.685], [3.269, 7.135, 15.348], [3.396, 1.377, 22.5], [8.038, 0.33, 15.694], [5.151, -0.032, 22.986], [10.401, 7.881, 24.074], [1.649, -0.035, 22.974], [10.39, 1.381, 22.495], [6.871, 8.88, 19.273], [8.764, 8.039, 20.541], [3.3, 5.666, 18.788], [8.649, 1.339, 24.458], [5.151, 5.216, 22.985], [3.182, 8.276, 18.564], [3.402, 7.879, 24.078], [6.911, 6.632, 22.5], [3.404, 6.625, 22.496], [3.403, 9.35, 22.688], [5.145, 3.778, 24.516], [7.143, 5.951, 18.772], [8.401, 8.238, 17.16], [1.65, 6.584, 24.444], [3.419, 3.168, 18.817], [1.658, 9.606, 19.321], [1.577, 4.166, 19.019], [8.661, 6.588, 24.457], [6.9, 4.105, 22.703], [8.024, 0.947, 18.672], [8.649, -0.028, 22.98], [1.65, 5.212, 22.978], [7.224, 1.675, 16.931], [5.144, 1.334, 24.462], [5.05, 6.06, 13.805], [5.156, 6.585, 24.455], [8.65, 3.782, 24.513], [10.4, 4.099, 22.692], [4.975, 8.014, 20.487], [6.906, 7.882, 24.084], [10.396, 2.628, 24.084], [1.652, 9.026, 24.499], [5.71, 2.832, 16.229], [8.512, 2.836, 20.741], [8.75, 9.543, 19.05], [5.166, 5.492, 20.708], [5.209, 2.807, 20.519], [5.4, 4.215, 15.057], [1.143, 3.976, 17.022], [5.075, 5.446, 17.058], [5.233, 0.267, 20.681], [5.286, 7.968, 17.277], [10.381, 7.282, 17.019], [2.507, 4.216, 12.748], [1.618, 6.782, 17.15], [3.665, 6.88, 17.094], [0.919, 5.474, 14.526], [2.624, 5.724, 13.914], [10.256, 3.165, 19.036], [3.24, 0.298, 18.92], [10.538, 8.308, 18.706], [7.035, 9.256, 11.221], [10.566, 0.286, 18.909], [6.945, 6.643, 16.774], [8.568, 9.095, 15.057], [1.649, 2.71, 20.504], [10.251, 5.684, 18.825], [10.213, 4.163, 15.822]]}, "run_times": ["melt and quench of 2 cells with the learned potential PET-MAD, 64 runs (170 atoms): 2,002 to 7,638 s each on 4 vCPUs (AMD EPYC, Intel Xeon).", "r²SCAN relaxation, 128 runs (170 atoms): 120 to 1,322 s each on 16 vCPUs (AMD EPYC, Intel Xeon).", "HSE06 single point, 4 runs (170 atoms): 693 to 792 s each on 16 vCPUs (AMD EPYC)."]}